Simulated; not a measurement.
{"property": "XPS core-level shifts at a defect", "host": "hafnon, HfSiO₄", "formula": "HfSiO4", "space_group": "I4_1/amd", "defect": "an interstitial H next to an interstitial H", "symbol": "H_i–H_i(-2)", "charge": -2, "series": ["Core-level shifts of the host's atoms around an interstitial guest next to an interstitial H in hafnon, HfSiO₄"], "method": "Every value is calculated by DFT, and not measured, in the plane-wave PAW program VASP 6.6.1. The cell has 180 sites, on a lattice from r²SCAN in our DFT code, with one mean-value k-point, a cutoff of 410 eV and the PAW files H, Hf_sv_GW, O and Si_GW. The start is the lowest state of this charge in an earlier search of many sites, shapes and spins, in r²SCAN and HSE06. Its relaxation is in the meta-GGA r²SCAN, as a closed shell. That state's bonds, charges and core levels are used to choose at most three atoms, within 5.5 Å of the defect. On that structure, r²SCAN, the screened hybrid HSE06 and the GGA PBEsol give each one's binding energy as the difference of two total energies (ΔSCF), without and with a whole core hole. Its electron leaves the cell, the valence electrons relax, and the atoms and the other core electrons are held. The hole has no spin, and there is no spin–orbit coupling. Such an energy holds a constant of the PAW file, so only its shift is given, from a reference in the same supercell. Our own code aligns each cell with the perfect one by its far atoms' core levels, and takes out the potential of a charged defect's images, as Kumagai and Oba's point charges (Phys. Rev. B 89, 195205) in the crystal's calculated static permittivity. Bader charges are from critic2, with the smooth valence density summed in the whole density's basins, so they can differ from all-electron ones. The warm-ups start from neutral atoms' density, which in a charged cell draws a harmless warning from VASP's mixer (BRMIX).", "definitions": "A positive shift is to a higher binding energy. It's that between two peaks of one sample, with one Fermi level, in the limit of few defects. A defect that moves the Fermi level also moves all the peaks together, which isn't counted. A charged defect's own potential is counted, with no screening by free carriers or by a nearby defect of the other sign. The initial-state part is from the Kohn–Sham core level in the ground state, and the screening part is the rest, which is negative where the electrons screen the hole better than at the reference. The final state is the one that an SCF with a closed shell reached, and there are no satellites, widths or intensities. Few atoms lie beside a dilute defect, so a shift doesn't show that its peak could be seen. A small v is a vacancy.", "lab_check": "This method missed its lab check, whose mark was a mean miss of 25%. On 36 shifts of a host's atom with one or two known bonds changed, r²SCAN's mean miss was 0.63 eV, or 56% of the measured shifts' mean size (59% in HSE06 and 52% in PBEsol). Of the 34 that were measured at 0.3 eV or more, it gave 33 the right sign and 1 almost no shift, but it gave the smaller shift of Si–H in silicon the wrong sign. All are lines of O, C, Si, Ge or As, so no metal's line was checked, and none was measured at a lone defect in a bulk crystal. They are of the same bond at a surface, at an interface or in a film, where its strain, screening and charge differ. Our shift was too large in 13 of the 14 where our defect was charged (mostly O–H), and too small in 15 of the 22 where it was neutral. On 6 shifts between two forms of a guest, mostly in heavily doped or implanted samples, r²SCAN's mean miss was 2.55 eV (89%), with every sign right. Most of that miss is from two shifts in SiO₂ between forms of opposite charge, which it made about 2.5 times too large.", "known_error": "In our tests in r²SCAN, a cell about twice as large moved 35 shifts at 16 charged defects by a mean 0.02 eV (1.5% of their mean size) and at most 0.08, and 12 shifts at 6 neutral ones by a mean 0.04 eV (6%) and at most 0.15, at a deep defect in silicon. A cutoff of 600 eV with harder PAW files for the light elements moved 20 shifts by a mean 0.01 eV (0.7%). Like atoms' core levels in the perfect cells differ by up to 0.04 eV, and mostly by under 0.01, so a shift of under 0.1 eV means little. Searching 61 defects again, with three times the random moves, found a lower state at 7 of their 183 stable charges (4%).", "notes": ["H has no core level.", "In our tests on a few gas molecules, the frozen core of this PAW file for Si made Si 2p shifts about 10% larger than all-electron ΔSCF's in PySCF with bonds to F or Cl, and about 20% with bonds to O.", "In our tests on a few gas molecules, this PAW file for Hf, with its frozen core, made Hf 4f shifts from the HfO₂ molecule's line about 0.3 eV (19%) larger than all-electron ΔSCF's in PySCF."], "lines": [{"line": "Si 2p", "atom": "Si3", "which": "the Si whose bonds the defect changes most, or one of several such, which is on or near a site of its own, 1.6 Å from the nearest part of the defect", "neighbours_in_r²SCAN": "2 H at 1.57 Å and 4 O at 1.73 to 1.76 Å", "Bader_charge_in_r²SCAN_e": 3.12, "against": "the line of Si in the perfect crystal", "shift_eV": {"r²SCAN": -1.67, "HSE06": -1.67, "PBEsol": -1.64}, "agreement_between_methods": "The three methods agree on the sign. They span 0.03 eV, or 2% of their mean size.", "parts_in_r²SCAN_eV": {"initial_state": -1.11, "screening": -0.56}, "alignment_and_images_included_in_r²SCAN_eV": -0.5, "reference_sites_in_r²SCAN": [{"neighbours": "4 O at 1.62 Å", "Bader_charge_e": 3.19}]}, {"line": "O 1s", "atom": "O11", "which": "of the O at and around the defect, the one with the largest initial-state shift, which is on or near a site of its own, 2.1 Å from the nearest part of the defect", "neighbours_in_r²SCAN": "1 Si at 1.73 Å and 2 Hf at 2.08 to 2.10 Å", "Bader_charge_in_r²SCAN_e": -1.4, "against": "the line of O in the perfect crystal", "shift_eV": {"r²SCAN": -1.71, "HSE06": -1.72, "PBEsol": -1.61}, "agreement_between_methods": "The three methods agree on the sign. They span 0.11 eV, or 7% of their mean size.", "parts_in_r²SCAN_eV": {"initial_state": -1.39, "screening": -0.32}, "alignment_and_images_included_in_r²SCAN_eV": -0.5, "reference_sites_in_r²SCAN": [{"neighbours": "1 Si at 1.62 Å and 2 Hf at 2.12 to 2.26 Å", "Bader_charge_e": -1.48}]}, {"line": "Hf 4f", "atom": "Hf17", "which": "of the Hf at and around the defect, the one with the largest initial-state shift, which is on or near a site of its own, 2.9 Å from the nearest part of the defect", "neighbours_in_r²SCAN": "8 O at 2.10 to 2.33 Å", "Bader_charge_in_r²SCAN_e": 2.71, "against": "the line of Hf in the perfect crystal", "shift_eV": {"r²SCAN": -0.95, "HSE06": -0.97, "PBEsol": -0.92}, "agreement_between_methods": "The three methods agree on the sign. They span 0.05 eV, or 5% of their mean size.", "parts_in_r²SCAN_eV": {"initial_state": -0.91, "screening": -0.04}, "alignment_and_images_included_in_r²SCAN_eV": -0.48, "reference_sites_in_r²SCAN": [{"neighbours": "8 O at 2.12 to 2.26 Å", "Bader_charge_e": 2.74}]}], "structure_in_r²SCAN": {"shape": "One H lies between the sites, with 2 Si at 1.57 to 1.71 Å. One H lies between the sites, with 2 Si at 1.57 to 1.70 Å. Those two atoms are 2.19 Å apart.", "largest_force_eV_per_Å": 0.02, "triplet_above_the_closed_shell_at_this_structure_and_k_point_eV": 4.59, "nearest_and_most_shifted_atoms": {"columns": "atom, x, y and z (Å from the defect's middle), Bader charge (e), and initial-state shift (eV; Hf 4f, O 1s and Si 2p) from its own site in the perfect crystal, or for one of the defect's own atoms from its reference", "rows": ["H1 0.608 -0.609 -0.681 -0.72 –", "H2 -0.608 0.609 0.681 -0.72 –", "Si3 0.792 0.791 -0.001 +3.12 -1.11", "Si4 -2.099 0.957 1.429 +3.16 -0.52", "Si5 0.957 -2.104 -1.430 +3.16 -0.51", "O6 -2.499 -0.249 0.369 -1.46 -0.92", "O7 -0.248 -2.501 -0.368 -1.46 -0.91", "O8 1.014 -1.049 -2.704 -1.45 -0.77", "O9 -1.046 1.017 2.704 -1.45 -0.77", "O10 1.338 -0.214 1.295 -1.40 -1.39", "O11 -0.213 1.337 -1.295 -1.40 -1.39", "O12 1.019 2.167 1.071 -1.43 -1.23", "O13 2.168 1.018 -1.074 -1.42 -1.23", "O14 -2.283 2.226 0.393 -1.47 -0.71", "O15 2.226 -2.285 -0.394 -1.47 -0.72", "Hf16 -2.252 1.031 -1.533 +2.72 -0.58", "Hf17 1.004 1.060 -2.990 +2.71 -0.91"]}, "primitive_cell_Å": ["3.2906 3.2906 2.9854", "-3.2906 -3.2906 2.9854", "3.2906 -3.2906 -2.9854"], "supercell_matrix": [[3, 1, 1], [-1, 0, 2], [-2, -3, -2]], "nearest_image_Å": 13.7}, "run_times": ["r²SCAN relaxation in VASP, with core levels and a triplet's single point (182 atoms): 1,730 s on 16 vCPUs (AMD EPYC).", "r²SCAN relaxation of the perfect cell in VASP, with core levels (180 atoms): 632 s on 16 vCPUs (AMD EPYC).", "r²SCAN single point in VASP, and its Bader charges in critic2, 2 runs (180 to 182 atoms): 382 to 389 s each on 16 vCPUs (AMD EPYC, Intel Xeon).", "r²SCAN single points without a core hole and with each, in VASP, from a semilocal warm-up, 4 runs (180 to 182 atoms): 908 to 1,777 s each on 16 vCPUs (AMD EPYC).", "HSE06 single point without a core hole, in VASP, from a semilocal warm-up, 2 runs (180 to 182 atoms): 2,310 to 2,858 s each on 16 vCPUs (AMD EPYC).", "HSE06 single point with a core hole, in VASP, from a semilocal warm-up, 6 runs (180 to 182 atoms): 2,060 to 3,061 s each on 16 vCPUs (AMD EPYC, Intel Xeon).", "PBEsol single points without a core hole and with each, in VASP, from a semilocal warm-up, 4 runs (180 to 182 atoms): 298 to 982 s each on 16 vCPUs (AMD EPYC, Intel Xeon).", "PBEsol single point without a core hole, in VASP, from a semilocal warm-up (180 atoms): 259 s on 16 vCPUs (AMD EPYC)."]}